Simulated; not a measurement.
{"property": "core-level binding energies and their shifts (XPS)", "surface": "hydroxylated bixbyite In₂O₃(111), with 3.4 bridging OH per nm²", "species": "HfCl4 (hafnium tetrachloride), after a reaction on the surface. It is split into Cl3Hf (bonded to the surface's In and O) and Cl (bonded to the surface's In). Within the adsorbate 1 Hf–Cl bond opened.", "structure_from": "r²SCAN+rVV10 in our DFT code relaxed it, after a search with a learned potential. That search was for the whole adsorbate and met this product on the way, so other products may lie lower, and the barrier to it wasn't calculated. In that functional it lies at -3.58 eV from the clean slab and the free adsorbate.", "series": ["Core levels of the products of the adsorption of compounds of Hf on hydroxylated bixbyite In₂O₃(111), with 3.4 bridging OH per nm², changing the ligands", "Core levels of the products of the adsorption of the compounds MCl4 on hydroxylated bixbyite In₂O₃(111), with 3.4 bridging OH per nm², changing the central atom M", "Core levels of the products of the adsorption of HfCl4 on hydroxylated crystalline oxides, changing the oxide", "Core levels of the products of the adsorption of HfCl4 on bixbyite In₂O₃(111), changing how the surface is ended"], "slab": "The slab was cut from the bulk crystal, with 3 trilayers, of which the lowest is held. Water was split on it, at places that were sought with the learned potential PET-MAD and ranked in r²SCAN+rVV10. Its back has the same ending, which is held too. Here its cell has 12 H, 78 O, 48 In, Hf and 4 Cl in all, on 1.78 nm², which makes 0.56 of the added species per nm².", "definition": "A binding energy is the energy that takes one electron out of that atom's core shell, with the other electrons relaxed and the nuclei held, as in the main line of an X-ray photoelectron spectrum (XPS). It counts from the clean face's vacuum level, with the substrate's own lines held where they are on the clean face, as spectra are aligned in practice. A measured spectrum counts from the sample's Fermi level, and so lies several eV lower, so it's the distances between the lines here, the substrate's included, that compare with one. A shift is this line less the other, so that a positive one is a higher binding energy. Its initial-state part is the change in the depth of the shell's Kohn–Sham level without a hole, and its final-state part is the rest, which is negative where the hole is better screened. Satellites, multiplets and vibrations are left out.", "method": "Plane-wave PAW DFT in VASP 6.6.1, in r²SCAN, HSE06 and PBEsol, all on that one structure, with a cutoff of 450 eV, real-space projectors, Gaussian smearing of 0.05 eV, the Γ point, and the Coulomb kernel cut off across the vacuum. The PAW files are H, O, In_d, Hf_sv_GW and Cl_GW. Each energy is the difference of two self-consistent total energies, with and without the hole (ΔSCF). The hole is spherical and has no spin, and the rest of the core is frozen. The runs have no spin. The electron leaves the slab. Our own classical correction turns the thin slab, with a hole in every cell, into a thick solid with one hole. It treats the hole as a charge in a layered dielectric (after Komsa and Pasquarello, Phys. Rev. Lett. 110, 095505, 2013), whose permittivity is the slab's own answer to a field in r²SCAN. With a hole the bands' fillings are held, with few or no empty bands, so VASP's warnings of too few bands and of their order are expected. The energy is minimised until a step gains under 3 meV, or for at most 16 steps (twice, if those still gain over 30), in PBEsol from the ground state's orbitals, and then in each other functional from the last one's. That aims at the state which grows out of the ground state, though where the hole pulls an empty level down, electrons can drift into it. Charges are Bader's, from critic2, and count the hole's own. They're only a rough guide to a shift, since a hole makes its atom's basin swell, and the border between two atoms of one element moves easily. So a species' gain of Bader electrons overstates what the hole draws from the slab, most of all where its atom is bonded to the surface. A bond here is a distance within about 0.4 Å of the sum of two covalent radii.", "scale": "The calculation gives only differences, so each functional is made to match one measured line of each element, which no shift depends on: Hf 4f7/2 at 14.2 eV from the Fermi level in hafnium (as given by the X-Ray Data Booklet), with HSE06 made to match r²SCAN on HfCl4 gas instead; Cl 2p3/2 at 207.39 eV in HCl gas (as given by Beach, 1985); In 3d5/2 at 443.9 eV from the Fermi level in indium (as given by the X-Ray Data Booklet), with HSE06 made to match r²SCAN on InMe3 gas instead; O 1s at 539.9 eV in H2O gas (as given by Ozaki et al., 2016). ", "known_errors": "Our lab check was on OH, water and small molecules on oxides, half of them on TiO₂. r²SCAN missed 14 measured shifts between two lines of one element in one sample by 0.30 eV on average, or 11% of their mean size (HSE06 by 0.31 eV and PBEsol by 0.29 eV), and by 1.1 at most, and had the right sign in 14 of the 14 of 0.2 eV or more. It missed 4 distances between lines of unlike elements by 0.34 eV on average, or 0.16% (HSE06 by 0.26 eV and PBEsol by 0.53 eV), and by 0.5 at most. That met our own marks. It had no case like this one, with such a species on this sort of substrate, so these values' errors may be larger. A transition metal's own line in a compound is less sure: r²SCAN missed 6 measured shifts of Ti, Cr, Fe and Co between gases by 0.45 eV on average, or 18% (HSE06 by 0.30 eV). The scale of Hf and In is set in a metallic crystal, and carries over to other materials less well. On such scales r²SCAN's binding energies of gases were off from measurements by -0.1 to +0.1 eV for Sn, -1.2 to -0.3 eV for Ti, -1.1 to -0.3 eV for Cr, +0.3 to +0.4 eV for Fe and +0.2 to +0.9 eV for Co (at most 0.3%), and no other element was tested. A distance between such a line and another element's has that error too, and shifts between like compounds should be surer. On the molecules by which we chose the PAW files, r²SCAN's shifts differed on average from those of all-electron PySCF, whose whole core relaxes, by 0.04 eV for Hf (2%; 3 molecules; 0.25 eV in the final-state part alone), 0.09 eV for Cl (3%; 7 molecules; 0.03 eV in the final-state part alone), 0.04 eV for In (2%; 3 molecules; 0.08 eV in the final-state part alone) and 0.03 eV for O (2%; 8 molecules; 0.05 eV in the final-state part alone). In tests on a few insulators and semiconductors, a line moved by 0.03 eV on average and 0.16 at most with the holes twice as far apart, at the same coverage (21 holes, in PBEsol); by 0.03 eV on average and 0.10 at most with a thicker slab (9 holes, in PBEsol); by 0.01 eV on average and 0.08 at most with a finer k-mesh (15 holes, in PBEsol); by 0.03 eV on average and 0.13 at most with a cutoff of 600 eV and exact projectors (9 holes, in r²SCAN). Between our thin slabs of one compound, the distance of the substrate's own lines from each other varies by up to about 0.4 eV (0.7 in SrTiO₃). No shift of a surface species from a free molecule was checked against measurements, and such a one also has the error of the face's vacuum level. The lines are for this coverage, and include the field of the species in the other cells. In three PBEsol tests outside metals, a quarter of the coverage moved a line by 0.14 to 0.37 eV, or 14 to 27% of the species' change to the vacuum level. A line also depends on its structure: bonds 0.02 Å shorter moved one molecule's Hf 4f by 0.22 eV.", "substrate": {"about": "Its own lines are of a hole on one atom near the clean slab's middle, which is only 4 Å under its outermost atoms, moved by their initial-state shifts to the mean of that element's atoms there.", "binding_energy_eV": {"In 3d5/2": {"r²SCAN": 448.24, "HSE06": 448.26, "PBEsol": 448.19}, "O 1s": {"r²SCAN": 533.87, "HSE06": 533.83, "PBEsol": 534.06}}, "standard_deviation_of_those_atoms'_levels_in_r²SCAN_eV": {"In": 0.26, "O": 0.22}, "electronic_permittivity_in_the_slab's_middle_in_r²SCAN": 4.3, "change_of_the_vacuum_level_from_the_clean_face's_in_r²SCAN_eV": 1.33}, "lines": [{"line": "Hf 4f7/2", "atom": "Hf1", "which_is": "Hf in Cl3Hf, bonded to 3 Cl, and to 3 O of the surface", "atoms_like_it_with_itself": 1, "bond_lengths_ang": {"Cl": [2.4, 2.44, 2.48], "surface O": [2.06, 2.15, 2.21]}, "height_over_the_clean_face's_outermost_heavy_atom_ang": 0.6, "binding_energy_eV": {"r²SCAN": 21.11, "HSE06": 21.08, "PBEsol": 20.71}, "shifts": [{"from": "free HfCl4's Hf bonded to 4 Cl", "eV": {"r²SCAN": -3.16, "HSE06": -3.18, "PBEsol": -3.17}, "initial-state_part_in_r²SCAN_eV": -1.89, "final-state_part_in_r²SCAN_eV": -1.27}], "in_r²SCAN": {"bader_charge_without_and_with_the_hole_e": [2.51, 2.56], "species'_gain_of_bader_electrons_with_the_hole": 0.49, "correction_for_the_hole's_images_already_included_eV": 1.92}}, {"line": "Cl 2p3/2", "atom": "Cl2", "which_is": "Cl, bonded to In of the surface", "atoms_like_it_with_itself": 1, "bond_lengths_ang": {"surface In": [2.44]}, "height_over_the_clean_face's_outermost_heavy_atom_ang": 0.6, "binding_energy_eV": {"r²SCAN": 202.05, "HSE06": 202.01, "PBEsol": 202.1}, "shifts": [{"from": "free HfCl4's Cl bonded to Hf", "eV": {"r²SCAN": -4.08, "HSE06": -4.14, "PBEsol": -4.04}, "initial-state_part_in_r²SCAN_eV": -2.67, "final-state_part_in_r²SCAN_eV": -1.41}], "in_r²SCAN": {"bader_charge_without_and_with_the_hole_e": [-0.66, 0.05], "species'_gain_of_bader_electrons_with_the_hole": 0.25, "correction_for_the_hole's_images_already_included_eV": 1.88}}, {"line": "Cl 2p3/2", "atom": "Cl3", "which_is": "Cl in Cl3Hf, bonded to Hf, and to In of the surface", "atoms_like_it_with_itself": 1, "bond_lengths_ang": {"Hf": [2.48], "surface In": [2.8]}, "height_over_the_clean_face's_outermost_heavy_atom_ang": 1.5, "binding_energy_eV": {"r²SCAN": 202.71, "HSE06": 202.69, "PBEsol": 202.74}, "shifts": [{"from": "free HfCl4's Cl bonded to Hf", "eV": {"r²SCAN": -3.42, "HSE06": -3.46, "PBEsol": -3.4}, "initial-state_part_in_r²SCAN_eV": -2.09, "final-state_part_in_r²SCAN_eV": -1.33}], "in_r²SCAN": {"bader_charge_without_and_with_the_hole_e": [-0.66, 0.04], "species'_gain_of_bader_electrons_with_the_hole": 0.25, "correction_for_the_hole's_images_already_included_eV": 1.98}}, {"line": "Cl 2p3/2", "atom": "Cl4", "which_is": "Cl in Cl3Hf, bonded to Hf", "atoms_like_it_with_itself": 2, "bond_lengths_ang": {"Hf": [2.4]}, "hydrogen_bonds": ["accepted from O, 2.43 Å from the H"], "height_over_the_clean_face's_outermost_heavy_atom_ang": 2.0, "binding_energy_eV": {"r²SCAN": 202.69, "HSE06": 202.67, "PBEsol": 202.74}, "shifts": [{"from": "free HfCl4's Cl bonded to Hf", "eV": {"r²SCAN": -3.44, "HSE06": -3.48, "PBEsol": -3.4}, "initial-state_part_in_r²SCAN_eV": -2.26, "final-state_part_in_r²SCAN_eV": -1.18}], "in_r²SCAN": {"bader_charge_without_and_with_the_hole_e": [-0.66, 0.06], "species'_gain_of_bader_electrons_with_the_hole": 0.25, "range_of_the_like_atoms'_initial-state_shifts_from_this_one_eV": [0.0, 0.08], "correction_for_the_hole's_images_already_included_eV": 2.05}}, {"line": "In 3d5/2", "atom": "In5", "which_is": "surface In bonded to 4 O, and to Cl of the species", "atoms_like_it_with_itself": 1, "bond_lengths_ang": {"O": [2.1, 2.18, 2.18, 2.31], "species Cl": [2.44]}, "height_over_the_clean_face's_outermost_heavy_atom_ang": -1.6, "binding_energy_eV": {"r²SCAN": 448.79, "HSE06": 448.8, "PBEsol": 448.68}, "shifts": [{"from": "the substrate's own line", "eV": {"r²SCAN": 0.55, "HSE06": 0.54, "PBEsol": 0.49}, "initial-state_part_in_r²SCAN_eV": 0.51, "final-state_part_in_r²SCAN_eV": 0.04}], "in_r²SCAN": {"bader_charge_without_and_with_the_hole_e": [1.89, 2.3], "correction_for_the_hole's_images_already_included_eV": 1.75}}, {"line": "O 1s", "atom": "O6", "which_is": "surface O bonded to 2 In, and to Hf of the species", "atoms_like_it_with_itself": 1, "bond_lengths_ang": {"In": [2.2, 2.23], "species Hf": [2.06]}, "height_over_the_clean_face's_outermost_heavy_atom_ang": -0.8, "binding_energy_eV": {"r²SCAN": 534.37, "HSE06": 534.33, "PBEsol": 534.49}, "shifts": [{"from": "the substrate's own line", "eV": {"r²SCAN": 0.5, "HSE06": 0.5, "PBEsol": 0.43}, "initial-state_part_in_r²SCAN_eV": 0.45, "final-state_part_in_r²SCAN_eV": 0.05}], "in_r²SCAN": {"bader_charge_without_and_with_the_hole_e": [-1.29, -0.81], "correction_for_the_hole's_images_already_included_eV": 1.82}}, {"line": "In 3d5/2", "atom": "In7", "which_is": "surface In bonded to 5 O, and to Cl of the species", "atoms_like_it_with_itself": 1, "bond_lengths_ang": {"O": [2.07, 2.08, 2.21, 2.23, 2.28], "species Cl": [2.8]}, "height_over_the_clean_face's_outermost_heavy_atom_ang": -1.3, "binding_energy_eV": {"r²SCAN": 448.72, "HSE06": 448.74, "PBEsol": 448.62}, "shifts": [{"from": "the substrate's own line", "eV": {"r²SCAN": 0.48, "HSE06": 0.49, "PBEsol": 0.43}, "initial-state_part_in_r²SCAN_eV": 0.48, "final-state_part_in_r²SCAN_eV": 0.0}], "in_r²SCAN": {"bader_charge_without_and_with_the_hole_e": [1.87, 2.29], "correction_for_the_hole's_images_already_included_eV": 1.77}}, {"line": "O 1s", "atom": "O8", "which_is": "surface O bonded to 3 In, and to Hf of the species", "atoms_like_it_with_itself": 2, "bond_lengths_ang": {"In": [2.16, 2.23, 2.38], "species Hf": [2.15]}, "height_over_the_clean_face's_outermost_heavy_atom_ang": -0.7, "binding_energy_eV": {"r²SCAN": 534.29, "HSE06": 534.26, "PBEsol": 534.42}, "shifts": [{"from": "the substrate's own line", "eV": {"r²SCAN": 0.42, "HSE06": 0.43, "PBEsol": 0.36}, "initial-state_part_in_r²SCAN_eV": 0.4, "final-state_part_in_r²SCAN_eV": 0.02}], "in_r²SCAN": {"bader_charge_without_and_with_the_hole_e": [-1.3, -0.83], "range_of_the_like_atoms'_initial-state_shifts_from_this_one_eV": [0.0, 0.06], "correction_for_the_hole's_images_already_included_eV": 1.82}}], "agreement_of_the_functionals": {"shifts_whose_sign_they_agree_on": 8, "shifts_whose_sign_they_disagree_on": 0, "their_mean_span": "0.06 eV, or 3% of the shifts' mean size"}, "clean_face's_top_atoms'_binding_energies_in_r²SCAN_eV": ["O bonded to H and 2 In, 0.0 Å deep: 535.39", "In bonded to 6 O, 1.2 Å deep: 448.66", "O bonded to H and 3 In, 0.3 Å deep: 536.43", "O bonded to 3 In, 0.8 Å deep: 533.67", "In bonded to 5 O, 1.3 Å deep: 448.44", "O bonded to 4 In, 2.2 Å deep: 533.57", "O bonded to 4 In, 1.9 Å deep: 534.00", "In bonded to 5 O, 1.7 Å deep: 448.78"], "structure": {"about": "In Å, with z along the outward normal. The atoms with lines are numbered, and the rest of the species and the slab's nearest atoms follow.", "cell_ang": [[14.324, 0.0, 0.0], [-7.162, 12.405, 0.0], [0.0, 0.0, 22.0]], "atoms": ["Hf1 0.00 0.00 0.00", "Cl2 -4.34 1.59 0.00", "Cl3 2.12 -0.96 0.88", "Cl4 -1.59 -1.12 1.41", "In5 -3.37 1.87 -2.22", "O6 -1.32 0.72 -1.40", "In7 2.15 -1.07 -1.92", "O8 1.40 0.94 -1.32", "Cl 0.02 2.06 1.32", "O 3.80 -2.27 -1.56", "O 1.65 -1.25 -3.94", "O -5.02 3.08 -2.69", "In 0.01 2.26 -2.32", "O -1.82 3.31 -2.77", "O -3.81 -0.22 -2.64", "In -2.01 -1.25 -2.10", "O 3.66 0.25 -2.86", "O 0.08 -1.77 -1.31", "H 0.14 3.85 -0.07", "O -3.46 1.78 -4.53", "In 3.45 2.05 -1.85", "H -3.31 -2.25 0.12", "H -3.56 4.17 0.07", "O 1.87 3.18 -3.02", "H 4.59 0.63 0.28", "O 0.11 4.18 -0.99", "O -3.48 -2.40 -0.82", "O -1.57 -0.84 -4.21", "In 5.41 -0.89 -2.01", "O -3.48 4.82 -0.64", "In 3.58 -0.26 -4.88", "O -0.17 1.79 -4.41", "In -1.82 3.06 -5.02"]}, "run_times": ["the ground state of a slab in VASP, in PBEsol and then r²SCAN and then HSE06, with its answer to a field (143 atoms): 6,783 s on 16 vCPUs (AMD EPYC).", "a core hole of a slab in VASP, in PBEsol and then r²SCAN and then HSE06, 8 runs (143 atoms): 3,245 to 5,750 s each on 16 vCPUs (AMD EPYC, Intel Xeon)."]}